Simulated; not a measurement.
{"formula": "La3Zn4Sn2", "space_group": "C2/m", "property": "Bader charges", "method": {"name": "r²SCAN, with Bader's analysis of the density", "program": "our DFT code", "known_error": "In our tests on over 100 crystals, our DFT code's and VASP's mean charges of an element differed by 0.01 e in the median, and by about 0.3 e at most, in perchlorates, where our DFT code's match a calculation with all the electrons."}, "notes": ["Sites are numbered by element in the order of the structure's list, and are given only where an element's atoms differ by 0.05 e or more.", "A Bader charge is not an oxidation state: in a salt it's usually smaller, and in an alloy it also counts how the atoms share the space.", "Our own script averages the atoms' charges, and gives any maximum of the density on a bond between two like atoms of a non-metal or metalloid to those atoms.", "Electrons between the atoms, as in an electride, count as an atom's unless the density has a maximum there.", "The values leave out spin–orbit coupling."], "values": {"mean_charges_e": {"La": 1.45, "Zn": -0.5, "Sn": -1.18}, "charges_of_unlike_sites_e": {"Zn1": -0.47, "Zn2": -0.53}, "mean_basin_volumes_Å3": {"La": 24.4, "Zn": 21.8, "Sn": 34.0}}, "structure": {"cell": {"a": 11.693, "b": 4.558, "c": 8.917, "beta": 105.76}, "sites": [["La", "2a", 0, 0, 0], ["La", "4i", 0.3312, 0, 0.334], ["Zn", "4i", 0.0247, 0, 0.3701], ["Zn", "4i", 0.2534, 0, 0.935], ["Sn", "4i", 0.3867, 0, 0.7233]], "relaxed_in": "r²SCAN", "starting_structure": "a calculated one from the Alexandria database"}, "ground_state": {"method": "r²SCAN", "program": "our DFT code", "energy_above_hull_meV_per_atom": 24, "magnetic_order": "none"}, "run_times": {"this_property": ["Our DFT code, r²SCAN single point with Bader charges (9 atoms, 450 k-points): 18 s on 16 vCPUs (AMD EPYC)."]}}